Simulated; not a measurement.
{"formula": "La4Pt5Au2", "space_group": "P2/m", "property": "Mössbauer parameters", "of": {"nucleus": "197Au"}, "method": {"name": "r²SCAN", "program": "dft", "known_error": "Those of linear gold(I) were 11 to 38% too small, and those of square-planar gold(III) up to 1.9 mm/s off, most of all where the measured one is near zero."}, "notes": ["Spin–orbit coupling is left out, which can move the gradients at and beside Pt and Au. In our tests it moved some heavy elements' by next to nothing, and Bi's in Bi₂Se₃ by over half.", "Where the asymmetry is near 1, the signs and Vzz's axis say little.", "The line was fitted to shifts from −1.47 to +2.45 mm/s, so one outside that range may be further off."], "structure": {"cell": {"a": 7.43, "b": 4.084, "c": 8.491, "beta": 92.66}, "sites": [["La", "2m", 0.2311, 0, 0.6044], ["La", "2m", 0.2649, 0, 0.106], ["Pt", "1b", 0, 0.5, 0], ["Pt", "2n", 0.0367, 0.5, 0.3259], ["Pt", "2n", 0.3213, 0.5, 0.8553], ["Au", "2n", 0.4106, 0.5, 0.3535]], "relaxed_in": "r²SCAN", "starting_structure": "a calculated one from the Alexandria database"}, "values": {"sites": {"Au": {"isomer_shift_mm_per_s": null, "quadrupole_splitting_mm_per_s": 4.4, "Vzz_1e21_V_per_m2": 37.0, "asymmetry": 0.88, "Vzz_axis": "along b"}}}, "ground_state": {"method": "r²SCAN", "program": "dft", "energy_above_hull_meV_per_atom": 14, "magnetic_order": "none"}, "notes_on_the_results": {"notes": ["The parameters are for atoms at rest. Velocities are for the γ ray of 77.3 keV. The splitting has the sign of eQVzz, for the ground level's tabulated quadrupole moment Q of +547 mb (Stone, IAEA, INDC(NDS)-0833, 2021).", "At Au the isomer shift comes out as +5.97 mm/s.", "By Löwdin's projections in the DFT code, Au's d orbitals hold 9.62 electrons, and dxy + dx²−y² − (dxz + dyz)/2 − dz² is 0.00, with z along the axis of Vzz. These counts move charge from anions to cations, so they compare only between sites with like neighbours, and to about 0.03 electron. A positive imbalance makes Vzz more positive, but uneven p orbitals, which aren't counted, often outweigh it.", "The isomer shift is against a source in Pt, from the density at the nucleus by a straight line that is fitted to the measured shifts of 12 sites. It misses those by nearly a fifth of their range, so the shift isn't given as a value."]}, "run_times": {"this_property": ["r²SCAN single point with electric field gradients (11 atoms, 720 k-points): 4.7 min on 4 vCPUs (Intel Xeon).", "r²SCAN single point with electric field gradients on a coarser k-mesh as a check (11 atoms, 336 k-points): 74 s on 4 vCPUs (Intel Xeon).", "r²SCAN single point (11 atoms, 336 k-points): 25 s on 16 vCPUs (AMD EPYC).", "Together these used 30 vCPU-minutes."]}}